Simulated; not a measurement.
{"formula": "Ag2Rh2TiS6", "space_group": "C2/m", "property": "band gap under pressure", "method": {"name": "r²SCAN, from cells of slightly less and more volume with the shape and atoms relaxed, at 0 K", "program": "dft", "known_error": "In our tests of r²SCAN on nine mostly stiff crystals without moments, the gap's dE/d ln V was on average 1.0 eV from the measured one and its dE/dP 7 meV per GPa, though a soft crystal's error per GPa can be many times that."}, "notes": ["The remaining notes are on the crystal's structure and ground state.", "r²SCAN puts Cu's and Ag's filled d levels too high, so such a compound's gap is typically 0.6 to 1.1 eV too narrow, and can close."], "caution": "Some of these results are doubtful; see the notes after them.", "structure": {"cell": {"a": 6.033, "b": 10.196, "c": 7.535, "beta": 117.27}, "sites": [["Ag", "4g", 0, 0.3223, 0], ["Rh", "4h", 0, 0.3323, 0.5], ["Ti", "2c", 0, 0, 0.5], ["S", "4i", 0.4509, 0, 0.7073], ["S", "8j", 0.0588, 0.1723, 0.2987]], "relaxed_in": "r²SCAN", "starting_structure": "a calculated one from the Alexandria database"}, "values": {"gap_slope_with_pressure_meV_per_GPa": null, "gap_slope_with_log_volume_eV": null, "least_direct_gap_slope_with_log_volume_eV": 1.83, "hydrostatic_bulk_modulus_GPa": 44.6}, "ground_state": {"method": "r²SCAN", "program": "dft", "energy_above_hull_meV_per_atom": 64, "band_gap_eV": 0.56, "magnetic_order": "none"}, "notes_on_the_results": {"notes": ["With 2% less and more volume (steps of 0.02 in ln V), and the shape and atoms relaxed, the pressure changes by +1.01 and −0.77 GPa, which is a bulk modulus of 44.6 GPa. Each 1% of volume changes a by 0.22%, b by 0.07% and c by −0.21%, and the angles too.", "The r²SCAN gap changes by −10 meV when squeezed and by +26 meV when stretched. Those make no single slope. The squeezed side alone gives a dE/d ln V of 0.52 eV and the stretched side 1.30, and neither counts as a result.", "The least direct gap changes by −33 meV when squeezed and by +40 meV when stretched, so its dE/d ln V is 1.83 eV and its dE/dP is −41.0 meV per GPa.", "In this method a strain lowers the structure's energy, so it is mechanically unstable, and these results are for it with its symmetry kept."]}, "run_times": {"this_property": ["r²SCAN relaxation in a fixed cell, 9 runs (11 atoms, 192 k-points): from 11 s to 26 s (both of those: 5 steps) on 16 vCPUs (AMD EPYC), summing to 2.4 min.", "r²SCAN single point with band energies, 2 runs (11 atoms, bands at 63 k-points): 40 s (108 k-points) and 40 s (100 k-points) on 4 vCPUs (Intel Xeon).", "r²SCAN single point with band energies (11 atoms, 108 k-points, bands at 63 k-points): 6 s on 16 vCPUs (AMD EPYC).", "Together these used 45 vCPU-minutes."]}}